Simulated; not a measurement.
{"series": "CCHCHCHC* → CCHCHCC* + H* on IrAl(110)", "what_changes": "the layer that covers the face", "about": "These values are gathered from the members' own records, and the series may have further members that aren't given here. A pair of members is compared in the methods that have both. The methods disagree on it if two put it in opposite orders, each by more than any stated margin, and it's otherwise too close to tell if one is within that margin. Signs are counted likewise. A percentage is null where the mean size is within the margin. Agreement between methods doesn't show that they're right.", "quantities": [{"quantity": "the top above the reactants, in eV", "methods_and_checks": ["Plane-wave PAW DFT. rev-vdW-DF2 made the structures and vibrations, from starts that learned potentials proposed, and r²SCAN+rVV10, optB88-vdW and RPBE are single points on those structures. optB88-vdW is close kin to rev-vdW-DF2, so their agreement shows little. RPBE has no dispersion, so it binds large fragments too weakly, to the slab and to each other. A star marks what is adsorbed. Energies are electronic, with no zero-point energy unless they say so. PET-MAD ran with D3 dispersion. A covered cell keeps its whole layer, and no barrier to getting through that is counted. Against 15 barriers of small molecules on Ru, Rh, Ir and NiAl, derived from measurements (three are those of functionals that match molecular beams, one of them RPBE), the mean absolute error was 0.41 eV (46% of the mean size) in rev-vdW-DF2, 0.50 (55%) in r²SCAN+rVV10, 0.35 (39%) in optB88-vdW and 0.16 (18%) in RPBE. On average rev-vdW-DF2 put the 7 from the gas 0.56 eV (77%) too low, the 5 splittings on the surface 0.29 eV (31%) too low and the 3 recombinations 0.28 eV (22%) too high. In rev-vdW-DF2, 29 differences between them of over 0.2 eV (0.87 on average) were 58% off, and 86% had the right sign. So rev-vdW-DF2 missed our pass mark (0.2 eV and 25%, with differences under 50% off and 85% right in sign). RPBE met it. Trends between faces are barely tested. No measured case had a halogen, a precursor or a large ligand, or was on Mo or a silicide. That check is of clean faces. Among spectators only two values were checked, water's binding among O on Ru and CO's barrier to burning among O on Rh (with 0.44 of a layer, against the measured 0.5), and the mean absolute error was 0.18 eV (20% of the mean size) in rev-vdW-DF2, 0.33 (37%) in r²SCAN+rVV10, 0.18 (21%) in optB88-vdW and 0.27 (30%) in RPBE. These are too few for a pass."], "members": [{"member": "none", "rev-vdW-DF2": 1.93, "r²SCAN+rVV10": 1.96, "optB88-vdW": 1.97, "RPBE": 2.13}, {"member": "Al*, 16 in the cell, or 15.6 a nm²", "note": "Its own record lists doubts.", "rev-vdW-DF2": 1.98, "r²SCAN+rVV10": 2.11, "optB88-vdW": 1.95, "RPBE": 2.09}], "agreement": {"margin": 0.05, "all methods but RPBE": {"on_each_member's_sign": {"agree": 2, "disagree": 0}, "on_each_pair's_order": {"agree": 0, "disagree": 0, "too_close_to_tell": 1}}, "all methods": {"on_each_member's_sign": {"agree": 2, "disagree": 0}, "on_each_pair's_order": {"agree": 0, "disagree": 0, "too_close_to_tell": 1}}, "r²SCAN+rVV10 against rev-vdW-DF2": {"on_each_member's_sign": {"agree": 2, "disagree": 0}, "on_each_pair's_order": {"agree": 0, "disagree": 0, "too_close_to_tell": 1}, "mean_difference": 0.08, "mean_absolute_difference_as_percent_of_the_mean_size": 4.1, "mean_absolute_difference_in_changes_between_members_as_percent_of_their_mean_size": 200.0}, "optB88-vdW against rev-vdW-DF2": {"on_each_member's_sign": {"agree": 2, "disagree": 0}, "on_each_pair's_order": {"agree": 0, "disagree": 0, "too_close_to_tell": 1}, "mean_difference": 0.005, "mean_absolute_difference_as_percent_of_the_mean_size": 1.8, "mean_absolute_difference_in_changes_between_members_as_percent_of_their_mean_size": 140.0}, "RPBE against rev-vdW-DF2": {"on_each_member's_sign": {"agree": 2, "disagree": 0}, "on_each_pair's_order": {"agree": 0, "disagree": 0, "too_close_to_tell": 1}, "mean_difference": 0.155, "mean_absolute_difference_as_percent_of_the_mean_size": 7.9, "mean_absolute_difference_in_changes_between_members_as_percent_of_their_mean_size": 180.0}}}]}